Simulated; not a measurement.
{"formula": "Sr2Mg6RhIr", "space_group": "Fm-3m", "property": "optical response and colour of a metal", "method": {"name": "r²SCAN", "program": "dft", "known_error": "In our tests on 21 metals, its reflectance near 633 nm missed the measured one by 4 percentage points in the median, but by 19 to 28 in copper, TiN and AuAl₂, and in an earlier test by 38 in VN."}, "notes": ["The spectrum is that of independent particles, without local fields or spin–orbit coupling. The free electrons' damping isn't calculated, but taken as 0.1 eV. The transitions between bands are smeared by 0.1 eV, and their lifetimes, which would smooth peaks and dips, are left out.", "A reflectance is a flat surface's at normal incidence, and the colour is that of its mirror reflection in daylight. They and ε are means over polarisations. The film is free-standing and has that mean ε, and the sunlight is AM1.5G. The sphere is far smaller than the wavelength, and a value for a range is a mean over photon energy.", "The lowest plasmon is taken as the first energy at which ε₁ rises through zero with an ε₂ under 2, or under 5 if that zero is sharp. The strongest peak of energy loss can lie far higher. Over 8 eV ε₁ often grazes zero, so the plasmon can be many eV wide, and another zero could have counted. Its energy hasn't been tested against measurement."], "values": {"unscreened_plasma_energy_of_free_electrons_eV": 4.49, "lowest_plasmon_eV": 9.39, "interband_onset_eV": null, "reflectance_percent": {"450 nm": 48, "550 nm": 43, "633 nm": 39, "650 nm": 38}, "permittivity_at_633_nm": {"ε1": 5.9, "ε2": 12}, "interband_ε2": {"0.5 eV": 7.8, "0.75 eV": 10, "1 eV": 4.5, "1.25 eV": 3.5, "1.5 eV": 4.2, "2 eV": 12, "3 eV": 12, "5 eV": 3.6}, "colour_CIELAB": {"L*": 71, "a*": 0, "b*": -5, "C*": 5}, "sunlight_absorbed_by_an_opaque_piece_percent": 50, "daylight_through_a_10_nm_film_percent": 34, "absorption_of_a_small_sphere_in_water_um2_per_um3": {"400 to 700 nm": 17, "700 to 1350 nm": 14}, "mean_interband_ε2_from_800_to_2500_nm": 6.2}, "structure": {"cell": {"a": 10.105}, "sites": [["Sr", "8c", 0.25, 0.25, 0.25], ["Mg", "24e", 0.2492, 0, 0], ["Rh", "4a", 0, 0, 0], ["Ir", "4b", 0.5, 0.5, 0.5]], "relaxed_in": "r²SCAN", "starting_structure": "a calculated one from the Alexandria database"}, "ground_state": {"method": "r²SCAN", "program": "dft", "energy_above_hull_meV_per_atom": 36, "magnetic_order": "none"}, "notes_on_the_results": {"notes": ["The mean ε₁ first rises through zero at 1.38 eV, but with an ε₂ of 4.3 that is too damped to count as a plasmon. With such a loss a zero counts only if its width is under a fifth of its energy, and this one's width is 0.31 eV. The lowest zero that is sharp, or has little loss, is the plasmon at 9.39 eV.", "Up to 8 eV, the mean ε₂ of the transitions between bands has local peaks of 14 at 2.7 eV and 4.4 at 5.6 eV. It is already over 1 at 0.3 eV, the lowest energy that is looked at, so no onset is given. A clear window, in which it stays under 1 just above the plasmon, is looked for only where the plasmon lies under 5 eV.", "Between 0.5 and 5 eV, a small sphere of it in water absorbs with its most prominent peak at 1.27 eV, where its cross-section for each volume is 30 μm² per μm³ and ε is −3.2 + 4.5i. By 5 eV that cross-section has risen further, to 104. The sphere's plasmon needs ε₁ near −3.5 and a small ε₂."]}, "run_times": {"this_property": ["r²SCAN single point with independent-particle optics (10 atoms, 6×6×6 k-mesh, 150 bands, k·p interpolation between the k-points): 51 s on 4 vCPUs (AMD EPYC)."]}}